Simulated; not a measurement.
{"formula": "MnRhPtGa", "space_group": "Pmmm", "property": "altermagnetism and spin splitting", "method": {"name": "r²SCAN", "program": "dft", "known_error": "Its classing of a given order agreed with a second analysis for all 137 antiferromagnets in our tests, so it is as sure as the calculated order and structure."}, "notes": ["The values leave out spin–orbit coupling.", "The remaining notes are on the crystal's structure and ground state.", "r²SCAN can give a metal moments that are too large, or that the real one lacks, and can choose the wrong order."], "values": {"is_altermagnet": false, "largest_spin_moment_within_a_sphere_μB": 4.0}, "structure": {"cell": {"a": 3.409, "b": 4.052, "c": 4.125}, "sites": [["Mn", "1a", 0, 0, 0], ["Rh", "1d", 0.5, 0, 0.5], ["Pt", "1f", 0.5, 0.5, 0], ["Ga", "1g", 0, 0.5, 0.5]], "relaxed_in": "r²SCAN", "starting_structure": "a calculated one from the Alexandria database"}, "ground_state": {"method": "r²SCAN", "program": "dft", "energy_above_hull_meV_per_atom": 59, "magnetic_order": "antiferromagnetic"}, "notes_on_the_results": {"notes": ["In the calculated order, spins are parallel out to 3.41 Å, and opposed in all of the Mn–Mn pairs at 4.05 Å and in all at 4.12 Å. The real crystal's pattern can be another.", "It isn't an altermagnet, since a translation takes one spin's atoms to the other's, which makes the two spins' bands the same at every k-point. None of the orders that were searched is one."]}}